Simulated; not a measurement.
{"formula": "AgOsCl5", "space_group": "C2/c", "property": "refractive index and optical absorption", "method": {"name": "r²SCAN+rVV10 by independent particles, moved to HSE06's gap, without excitons, local fields, phonons or spin–orbit coupling", "program": "dft", "known_error": "We have no test on magnets, and in our tests on 54 other crystals with direct gaps over 1.2 eV, it missed the refractive index measured below the gap by 3% on average."}, "notes": ["Spin–orbit coupling, which is left out, may change the gap and this spectrum.", "The onsets share the error of HSE06's gap. In our one test on a magnet of a 4d or 5d metal HSE06's gap was about 2 eV wider than the measured one, and in 44 magnetic insulators of 3d metals it missed by 0.7 eV on average.", "The remaining notes are on the crystal's structure and ground state.", "Without a U, the gap in r²SCAN+rVV10 of a compound with moments on an open d shell can be several times too narrow.", "The magnetic orders were compared without spin–orbit coupling, which is strong on Os, and can change which is lowest.", "r²SCAN+rVV10 can choose the wrong magnetic order, or give one to a crystal that really has none."], "caution": "Some of these results are doubtful; see the notes after them.", "structure": {"cell": {"a": 11.695, "b": 6.713, "c": 8.843, "beta": 109.71}, "sites": [["Ag", "4e", 0, 0.4897, 0.25], ["Os", "4a", 0, 0, 0], ["Cl", "4e", 0, 0.873, 0.25], ["Cl", "8f", 0.1065, 0.2988, 0.4985], ["Cl", "8f", 0.1795, 0.1572, 0.1243]], "relaxed_in": "r²SCAN+rVV10", "starting_structure": "a calculated one from the Alexandria database"}, "values": {"refractive_index_at_long_wavelengths": 2.37, "electronic_permittivity": 5.6, "refractive_index_at_589_nm": 2.55, "refractive_index_at_589_nm_by_polarisation": {"along b": 2.27, "at 53° from a": 2.61, "at 33° from c": 2.82}, "birefringence_at_long_wavelengths": 0.123, "birefringence_at_589_nm": 0.546, "abbe_number": null, "onset_of_direct_absorption_at_1_per_μm_eV": 1.8, "onset_above_band_gap_eV": 0.0, "onset_of_direct_absorption_at_10_per_μm_eV": 1.9, "direct_absorption_at_589_nm_per_μm": 8.5, "efficiency_of_an_ideal_solar_cell_0.5_μm_thick_by_direct_absorption_percent": 26.9}, "ground_state": {"method": "r²SCAN+rVV10", "program": "dft", "energy_above_hull_meV_per_atom": 68, "magnetic_order": "antiferromagnetic"}, "notes_on_the_results": {"notes": ["Every transition is moved up by 1.04 eV, which makes the least direct gap 1.80 eV, as in HSE06. That is also its band gap.", "The transition across r²SCAN+rVV10's least direct gap is forbidden or nearly so: its Kane energy 2|p|²/m is under 0.01 eV. No transition at that point up to 3.0 eV higher has a mean Kane energy of 1 eV. But absorption is strong just above that gap, so the transition across the least direct gap doesn't describe the edge.", "The polarisations' onsets lie close together: their spread, from where one reaches 1 per μm to where all do, is 0.06 eV.", "Up to 9 eV, the mean ε₂, smoothed by 0.1 eV, has 5 peaks, of which the lowest in energy and the most prominent are 2.4 at 2.0 eV, 3.6 at 2.5 eV, 4.8 at 3.7 eV and 3.6 at 8.1 eV.", "Light of 589 nm lies above the direct gap, so the index there is the real part of a complex one, which we haven't tested and which can change fast with the wavelength. The mean index doesn't rise from 656 nm to 486, where it is 3.05 and 2.11, so it has no Abbe number.", "Sunlight (AM1.5G) offers 19.7 mA/cm² above the band gap of 1.80 eV, of which a film 500 nm thick on a mirror, with no reflection at its front, absorbs 19.5. With only the radiative loss of a perfect absorber with that gap, a film's efficiency would be 26.9%. That is as uncertain as the absorption near the edge.", "The shift exceeds the gap that it corrects, so the strength of the absorption near the edge is uncertain. Where that absorption is strong, the index is uncertain too, even at long wavelengths. In a magnet one shift for all transitions is crude, and those within an ion's own shell, which colour many such crystals, are missing. Local fields would lower the index and the absorption most for light polarised perpendicular to its layers. In our tests on four layered semiconductors, that index less the one within the layers was 0.2 to 0.6 too high, so a large birefringence may be half the real one, and a small one many times too small or of the wrong sign. If p, d or f levels of Os form a band edge, spin–orbit coupling mixes them, which can brighten a weak or forbidden transition, though not one that parity forbids."]}, "run_times": {"this_property": ["HSE06 single point with band energies (28 atoms, 12 k-points, bands at 9 k-points, spin-polarised): 41 s on 32 vCPUs (AMD EPYC).", "r²SCAN+rVV10 single point with independent-particle optics (28 atoms, 72 k-points, 36-point k-mesh for the optics, 281 bands, k·p interpolation between the k-points, spin-polarised): 2.9 min on 16 vCPUs (Intel Xeon).", "r²SCAN+rVV10 single point with independent-particle optics (28 atoms, 72 k-points, 1 k-point for the optics, 61 empty bands, spin-polarised): 94 s on 16 vCPUs (Intel Xeon).", "Together these used 94 vCPU-minutes."]}}